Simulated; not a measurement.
{"fragment": "H", "formula": "H", "covered_by": "H*, 12 in the cell, or 11.2 a nm²", "face": "Rh(211)", "about": "Part of a network of reactions for the thermal atomic layer deposition of Rh on itself. The slab was cut from the crystal at rev-vdW-DF2's lattice (a = 3.811 Å), and is 8.4 Å thick, with its lowest 50% of atoms held. It has (111) terraces three atoms wide, between (100) steps. In rev-vdW-DF2's tests of this slab with Cl, CO and an adatom, a finer k-mesh than the energies' moved an energy of adsorption by up to 0.02 eV (1.3%), a wider cell (where the site was the same) by 0.006 eV (0.4%), and more held layers by 0.03 eV (1.7%), where the percentages are of those energies' mean size. The clean slab has no moment in rev-vdW-DF2, but r²SCAN+rVV10 has a magnetic state that is 2 meV an atom lower, which isn't used.", "method": "Plane-wave PAW DFT in our DFT code. rev-vdW-DF2 made the structures and vibrations, from starts that learned potentials proposed, and r²SCAN+rVV10, optB88-vdW and RPBE are single points on those structures. optB88-vdW is close kin to rev-vdW-DF2, so their agreement shows little. RPBE has no dispersion, so it binds large fragments too weakly, to the slab and to each other. A star marks what is adsorbed. Energies are electronic, with no zero-point energy unless they say so. PET-MAD ran with D3 dispersion. The slab is Rh72, with its lowest 36 atoms held, in a cell of 1.07 nm² by 22.5 Å, with a dipole correction. Its k-mesh is 2×2 shifted for structures and 3×3 for energies, which are extrapolated from a Gaussian smearing of 0.2 eV. Each energy had a search for lower electronic states. rev-vdW-DF2's also tested for a magnet, and the other methods have spin only where it found one. In a bond or a structure the slab's atoms are marked (s) and the layer's (l), and z is from the slab's highest atom under the layer alone. Atoms count as bonded within 1.22 times the sum of their covalent radii plus 0.1 Å, and hollows of different stacking aren't told apart. Wavenumbers are with the slab held still, so by the reduced mass the stretch of a bond to one of its atoms is too low, by up to about half where that atom is much the lighter. The layer is held still too, so the stretch of a heavy atom's bond to one of its light atoms can be several times too low. The layer's copies are spectators, and whatever the equation names is added to them. Every structure has that same count, which stay whole on the slab but are arranged anew, and its energy is taken against the layer alone, as its own search arranged it, which needn't be the lowest way. What is added can squeeze the spectators into the rest of a small cell, which can cost more than on a wide face at this coverage. Only a metal atom that is added, bare or in a complex, may bond to spectators, and not if one of its ligands is their like. Any other bond to one counts as another species, and so as another step. Whether such a layer would form, or last at a process's temperature, isn't tested here.", "the_layer_alone_in_rev-vdW-DF2": {"copies_by_their_bonds": {"H to 2 Rh": 7, "H to 3 Rh": 5}}, "known_errors": ["Against 9 binding energies of H, O and small molecules on Ru, Rh and Ir, derived from measurements, the mean absolute error was 0.33 eV (29% of the mean size) in rev-vdW-DF2, 0.49 (43%) in r²SCAN+rVV10, 0.33 (29%) in optB88-vdW and 0.29 (25%) in RPBE. In rev-vdW-DF2, all of them were too strong. RPBE's error is mostly that of NH₃ and two alkanes, which it binds too weakly or not at all. In rev-vdW-DF2, 7 differences between them of over 0.2 eV (0.61 on average) were 25% off, and 100% had the right sign. So rev-vdW-DF2 missed our pass mark (0.2 eV and 25%, with differences under 50% off and 85% right in sign). Trends between faces are barely tested. No measured case had a halogen, a precursor or a large ligand, or was on Mo or a compound.", "That check is of clean faces. Among spectators only two values were checked, water's binding among O on Ru and CO's barrier to burning among O on Rh (with 0.44 of a layer, against the measured 0.5), and the mean absolute error was 0.18 eV (20% of the mean size) in rev-vdW-DF2, 0.33 (37%) in r²SCAN+rVV10, 0.18 (21%) in optB88-vdW and 0.27 (30%) in RPBE. These are too few for a pass.", "A lower arrangement may exist. A fragment that is no step's reactant has seldom had such a start.", "Of 161 random states and tops on covered faces, a search twice as long from another seed found one lower by over 0.1 eV for 29 (18%), by 1.12 eV at most, and only a higher one for 25. It found one for 1 of the 2 that had none.", "In 14 random cases with no spin in the narrower cells, VASP's r²SCAN+rVV10 gave the saddles' heights over their two ends within 0.008 eV of this program's on average (1.0% of their mean size), and 0.04 eV at worst."], "search": "The learned potential PET-MAD relaxed 68 starts, and then 48 changes to the lowest. Another learned potential relaxed the lowest again. DFT relaxed 5 of the proposed structures.", "reaction": "0.5 H2(g) → H*", "its_energy_eV": {"covered": {"rev-vdW-DF2": -0.45, "r²SCAN+rVV10": -0.57, "optB88-vdW": -0.4, "RPBE": -0.29, "range": "0.28 eV, 65% of their mean size (0.17 eV without RPBE)", "signs": "agree"}, "clean": {"rev-vdW-DF2": -0.56, "r²SCAN+rVV10": -0.68, "optB88-vdW": -0.52, "RPBE": -0.43}}, "rise_from_the_clean_face_eV": {"rev-vdW-DF2": 0.11, "r²SCAN+rVV10": 0.1, "optB88-vdW": 0.12, "RPBE": 0.14, "range": "0.04 eV, 34% of their mean size (0.02 eV without RPBE)", "signs": "agree"}, "in_rev-vdW-DF2": {"bonded": "H to 2 Rh", "bonded_on_the_clean_face": "H to 2 Rh", "bonds_to_the_slab_Å": {"H1–Rh(s)": [1.75, 1.76]}, "bader_charge_e": -0.13, "work_function_eV": {"the_layer_alone": 5.63, "with_it": 5.61}, "wavenumbers_cm-1": "432 981 1322", "to_the_nearest_spectators_Å": ["H1–H(l) 2.19", "H1–H(l) 2.57", "H1–H(l) 2.65"], "structure_Å": "H1 0.00 0.00 1.09; Rh(s) 0.81 -1.10 -0.02; Rh(s) -1.25 0.64 0.04; H(l) -0.19 2.00 0.20; H(l) -2.38 -0.73 0.45; H(l) 2.06 -1.66 1.06"}, "run_times": ["a search for a fragment's layers with the learned potential PET-MAD (97 atoms): 1,829 s on 16 vCPUs (AMD EPYC).", "anneals by molecular dynamics, and relaxations with a learned potential, and not DFT (84 atoms): 124 s on one shared H100.", "relaxations with a learned potential, and not DFT, 2 runs (84 to 85 atoms): 1 to 2 s each on one shared H100.", "rev-vdW-DF2 relaxation of a slab in our DFT code, 9 runs (84 to 85 atoms): 51 to 172 s each on 16 vCPUs (AMD EPYC, Intel Xeon).", "rev-vdW-DF2 single point on a slab in our DFT code, with a search for lower electronic states, 3 runs (84 to 85 atoms): 25 to 463 s each on 16 vCPUs (AMD EPYC).", "a search for a fragment's poses with the learned potential PET-MAD (73 atoms): 53 s on 16 vCPUs (AMD EPYC).", "a search for a fragment's poses among spectators with the learned potential PET-MAD (85 atoms): 217 s on 16 vCPUs (AMD EPYC).", "r²SCAN+rVV10 single point on a slab in our DFT code, with a search for lower electronic states, 2 runs (84 to 85 atoms): 226 to 346 s each on 16 vCPUs (AMD EPYC, Intel Xeon).", "optB88-vdW single point on a slab in our DFT code, with a search for lower electronic states, 2 runs (84 to 85 atoms): 65 to 107 s each on 16 vCPUs (AMD EPYC, Intel Xeon).", "RPBE single point on a slab in our DFT code, with a search for lower electronic states, 2 runs (84 to 85 atoms): 56 to 86 s each on 16 vCPUs (AMD EPYC, Intel Xeon).", "rev-vdW-DF2 force constants of an adsorbate by finite differences in our DFT code (85 atoms): 75 s on 16 vCPUs (AMD EPYC)."]}